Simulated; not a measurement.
{"formula": "Pd6Ga2P", "space_group": "P-62m", "property": "optical response and colour of a metal", "method": {"name": "r²SCAN", "program": "dft", "known_error": "In our tests on 21 metals, its reflectance near 633 nm missed the measured one by 4 percentage points in the median, but by 19 to 28 in copper, TiN and AuAl₂, and in an earlier test by 38 in VN."}, "notes": ["The spectrum is that of independent particles, without local fields or spin–orbit coupling. The free electrons' damping isn't calculated, but taken as 0.1 eV. The transitions between bands are smeared by 0.1 eV, and their lifetimes, which would smooth peaks and dips, are left out.", "A reflectance is a flat surface's at normal incidence, and the colour is that of its mirror reflection in daylight. They and ε are means over polarisations. The film is free-standing and has that mean ε, and the sunlight is AM1.5G. The sphere is far smaller than the wavelength, and a value for a range is a mean over photon energy.", "The lowest plasmon is taken as the first energy at which ε₁ rises through zero with an ε₂ under 2, or under 5 if that zero is sharp. The strongest peak of energy loss can lie far higher. Over 8 eV ε₁ often grazes zero, so the plasmon can be many eV wide, and another zero could have counted. Its energy hasn't been tested against measurement."], "structure": {"cell": {"a": 6.694, "c": 3.374}, "sites": [["Pd", "3f", 0.2524, 0, 0], ["Pd", "3g", 0.6003, 0, 0.5], ["Ga", "2c", "1/3", "2/3", 0], ["P", "1b", 0, 0, 0.5]], "relaxed_in": "r²SCAN", "starting_structure": "a calculated one from the Alexandria database"}, "values": {"unscreened_plasma_energy_of_free_electrons_eV": 4.63, "least_unscreened_plasma_energy_over_polarisations_eV": 4.14, "polarisation_of_plasmon_and_onset": "along c", "lowest_plasmon_eV": 15.77, "interband_onset_eV": null, "reflectance_percent": {"450 nm": 52, "550 nm": 61, "633 nm": 54, "650 nm": 51}, "permittivity_at_633_nm": {"ε1": 8.9, "ε2": 26}, "interband_ε2": {"0.5 eV": 56, "0.75 eV": 35, "1 eV": 18, "1.25 eV": 14, "1.5 eV": 16, "2 eV": 28, "3 eV": 10, "5 eV": 6.7}, "colour_CIELAB": {"L*": 81, "a*": -6, "b*": 6, "C*": 8}, "sunlight_absorbed_by_an_opaque_piece_percent": 43, "daylight_through_a_10_nm_film_percent": 18, "width_of_hyperbolic_range_eV": 0.0, "absorption_of_a_small_sphere_in_water_um2_per_um3": {"400 to 700 nm": 17, "700 to 1350 nm": 7.1}, "mean_interband_ε2_from_800_to_2500_nm": 25}, "ground_state": {"method": "r²SCAN", "program": "dft", "energy_above_hull_meV_per_atom": 0, "magnetic_order": "none"}, "notes_on_the_results": {"notes": ["The free electrons' plasma energy is 4.63 eV (4.1 across c and 5.5 along c). The plasmon is given for light polarised along c, where the crystal conducts best. That polarisation's ε₁ first rises through zero at 1.45 eV, but with an ε₂ of 10 that is too damped to count as a plasmon. The lowest zero that is sharp, or has little loss, is the plasmon at 15.77 eV.", "Up to 8 eV, the mean ε₂ of the transitions between bands has a local peak of 29 at 2.1 eV. For light polarised along c, the ε₂ of the transitions between bands is already over 1 at 0.3 eV, the lowest energy that is looked at, so no onset is given. A clear window, in which it stays under 1 just above the plasmon, is looked for only where the plasmon lies under 5 eV.", "At 633 nm, depending on the polarisation, it reflects 55% across c and 51% along c, a contrast of 5 points by the unrounded values.", "Between 0.5 and 5 eV, a small sphere of it in water absorbs with its most prominent peak at 1.34 eV, where its cross-section for each volume is 9.9 μm² per μm³ and ε is −3.9 + 9.2i for the polarisation that absorbs most. By 5 eV that cross-section has risen further, to 61. The sphere's plasmon needs ε₁ near −3.5 and a small ε₂.", "From 3.25 eV to 4.66 eV, ε₁ is negative for one polarisation and positive for another, and that is the widest of several such stretches. But to count as hyperbolic it has to be larger in size than ε₂ in both, and no such range is 0.05 eV wide. Within that stretch it comes nearest at 3.36 eV, where ε is −1.6 + 10i across c and 1.3 + 7.5i along c."]}, "run_times": {"this_property": ["r²SCAN single point with independent-particle optics (9 atoms, 637 k-points, 71 empty bands, k·p interpolation between the k-points): 61 min on 4 vCPUs (AMD EPYC)."]}}